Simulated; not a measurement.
{"formula": "Rb2TlGaBr4", "space_group": "P2/m", "property": "band gap", "method": {"name": "HSE06, without phonons or spin–orbit coupling, but for the values that name the coupling", "program": "dft", "known_error": "In our tests on 150 semiconductors to which it gave 1 to 4 eV, HSE06 missed the measured gap by 0.3 eV on average, and was up to about 1 eV too narrow in ionic ones."}, "notes": ["The change that spin–orbit coupling makes to the gap is from HSE06 made self-consistent with it.", "In our tests on five halides of Tl or Pb, HSE06's gap with the coupling was 0.4 to 1.0 eV narrower than the measured one.", "Coordinates of k are in the reciprocal axes of the conventional cell."], "structure": {"cell": {"a": 8.099, "b": 4.703, "c": 8.151, "beta": 109.55}, "sites": [["Rb", "1a", 0, 0, 0], ["Rb", "1f", 0, 0.5, 0.5], ["Tl", "1e", 0.5, 0.5, 0], ["Ga", "1g", 0.5, 0, 0.5], ["Br", "2m", 0.263, 0, 0.7454], ["Br", "2n", 0.2683, 0.5, 0.2643]], "relaxed_in": "r²SCAN+rVV10", "starting_structure": "a calculated one from the Alexandria database"}, "values": {"band_gap_eV": 3.81, "gap_type": "indirect", "valence_top_at": "zone-boundary point k = (0, 0.5, 0.5)", "conduction_bottom_at": "zone-boundary point k = (0.5, 0, 0)", "least_direct_gap_eV": 3.89, "least_direct_gap_at": "zone-boundary point k = (0.5, 0, 0)", "band_gap_with_spin_orbit_eV": 3.71, "least_direct_gap_with_spin_orbit_eV": 3.79}, "ground_state": {"method": "r²SCAN+rVV10", "program": "dft", "energy_above_hull_meV_per_atom": 96, "band_gap_eV": 3.26, "band_gap_with_spin_orbit_eV": 3.16, "magnetic_order": "none"}, "run_times": {"this_property": ["HSE06 single point with band energies (8 atoms, 16 k-points, bands at 2 k-points): 12 s on 16 vCPUs (Intel Xeon).", "HSE06 single point (8 atoms, 12 k-points): 5 s on 16 vCPUs (Intel Xeon).", "HSE06+SOC single point (8 atoms, 12 k-points): 32 s on 16 vCPUs (Intel Xeon).", "Together these used 13 vCPU-minutes."]}}